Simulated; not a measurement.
{"formula": "Na3GeSe3", "space_group": "P2_1/c", "property": "electric field gradients and quadrupole couplings", "method": {"name": "r²SCAN+rVV10", "program": "dft", "known_error": "In our tests on 74 crystals, 83 quadrupole couplings of various elements lay typically 10% from the measured ones, and within 25% four times in five, though small ones can be far off."}, "notes": ["The gradients are for atoms at rest. Vzz is the tensor's principal value of largest size. A coupling is the size of eQVzz/h, for the isotope's tabulated quadrupole moment Q (Stone, IAEA, INDC(NDS)-0833, 2021). A site's number counts its element's sites in the structure's order.", "The remaining notes are on the crystal's structure and ground state.", "The gap in r²SCAN+rVV10 is typically 20 to 30% too narrow, by our tests."], "caution": "The crystal's structure or ground state is in some doubt; see the notes after the results.", "structure": {"cell": {"a": 8.354, "b": 11.822, "c": 8.163, "beta": 119.55}, "sites": [["Na", "4e", 0.0028, 0.1632, 0.0216], ["Na", "4e", 0.2313, 0.063, 0.517], ["Na", "4e", 0.4656, 0.7241, 0.2088], ["Ge", "4e", 0.3407, 0.0092, 0.9635], ["Se", "4e", 0.161, 0.6211, 0.2253], ["Se", "4e", 0.2516, 0.1975, 0.8661], ["Se", "4e", 0.3335, 0.5316, 0.7411]], "relaxed_in": "r²SCAN+rVV10", "starting_structure": "a calculated one from the Materials Project"}, "values": {"sites": {"Na1": {"Vzz_1e21_V_per_m2": 0.89, "asymmetry": 0.51, "Vzz_axis": "at 84° to its shortest bond (to Se)", "isotope": "23Na", "quadrupole_coupling_size_MHz": 2.23, "highest_NQR_line_MHz": 1.16}, "Na2": {"Vzz_1e21_V_per_m2": 0.43, "asymmetry": 0.34, "Vzz_axis": "at 87° to its shortest bond (to Se)", "isotope": "23Na", "quadrupole_coupling_size_MHz": 1.08, "highest_NQR_line_MHz": 0.553}, "Na3": {"Vzz_1e21_V_per_m2": -1.26, "asymmetry": 0.24, "Vzz_axis": "towards a neighbouring Se", "isotope": "23Na", "quadrupole_coupling_size_MHz": 3.16, "highest_NQR_line_MHz": 1.6}, "Ge": {"Vzz_1e21_V_per_m2": -4.94, "asymmetry": 0.24, "isotope": "73Ge", "quadrupole_coupling_size_MHz": 23.4, "highest_NQR_line_MHz": 3.88}, "Se1": {"Vzz_1e21_V_per_m2": 32.6, "asymmetry": 0.15}, "Se2": {"Vzz_1e21_V_per_m2": 31.7, "asymmetry": 0.06}, "Se3": {"Vzz_1e21_V_per_m2": 31.1, "asymmetry": 0.13}}}, "ground_state": {"method": "r²SCAN+rVV10", "program": "dft", "energy_above_hull_meV_per_atom": 0, "magnetic_order": "none"}, "notes_on_the_results": {"notes": ["The remaining notes are on the crystal's structure and ground state.", "Learned potentials relaxed some other structures of this formula and put them higher, and DFT didn't calculate them, so one may still be lower."]}, "run_times": {"this_property": ["r²SCAN+rVV10 single point with electric field gradients (28 atoms, 60 k-points): 31 s on 16 vCPUs (AMD EPYC)."]}}